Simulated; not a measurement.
{"formula": "BaSb2S4", "space_group": "Cc", "property": "orbital make-up of the electronic states", "method": {"name": "r²SCAN+rVV10, with Löwdin's projections of the states", "program": "our DFT code", "known_error": "In our tests on 61 crystals, our DFT code and VASP agreed within 0.05 eV on a centre and 1 point on a share nine times in ten, but another choice of orbitals often changes a share by 10 to 60% of itself, and typically moves a centre by 0.1 eV, or by 0.3 for an early metal's d and 0.7 for a metal's p."}, "notes": ["Our DFT code projects the states on free atoms' orbitals, made orthogonal by Löwdin's method, and our own script averages over energy, so counts and shares are approximate.", "A shell's centre is the mean energy of the middle 80% of its filled states, over all its element's atoms, and its marks are the means around their 10% and 90% points. Its count includes its share of the bonds, so a formally empty shell has one too.", "Energies are from the valence-band top, and states are counted down to −17 eV. A shell may have gaps between its marks, so its centre is a mean and needn't be a level. Weight in a distant band can pull a mark far out, and the centre too.", "The shares of the highest filled and the lowest empty state are means over any states that are degenerate with them. Those within 0.3 eV can differ, since a flatter band nearby can outweigh that state.", "The rest of the states lies in shells that aren't named, such as most elements' outer s, or in no orbital, as between the atoms. Most metals' empty p shells aren't projected on, so their neighbours' counts and shares take in part of that weight.", "The empty d shell of Ba is projected on for the shares, and not for the counts.", "The d shell of Ba is wide enough to take in part of the neighbours' states, so its weight in the filled states can be too high.", "These states are calculated without spin–orbit coupling, which would split Ba 5p and Sb 5p.", "The remaining notes are on the crystal's structure and ground state.", "The gap in r²SCAN+rVV10 is typically 20 to 30% too narrow, by our tests."], "structure": {"cell": {"a": 9.007, "b": 12.47, "c": 8.153, "beta": 122.48}, "sites": [["Ba", "4a", 0, 0.1253, 0], ["Sb", "4a", 0.0204, 0.4934, 0.2437], ["Sb", "4a", 0.3391, 0.2467, 0.8575], ["S", "4a", 0.1185, 0.2621, 0.3787], ["S", "4a", 0.2601, 0.0521, 0.7806], ["S", "4a", 0.2643, 0.4701, 0.0748], ["S", "4a", 0.4181, 0.1923, 0.1965]], "relaxed_in": "r²SCAN+rVV10", "starting_structure": "a calculated one from the Alexandria database"}, "values": {"filled_shells": {"Ba 5p": {"electrons_per_atom": 6.0, "centre_eV": -12.35, "lower_mark_eV": -13.1, "upper_mark_eV": -11.5}, "Sb 5s": {"electrons_per_atom": 1.9, "centre_eV": -7.98, "lower_mark_eV": -13.4, "upper_mark_eV": -0.8}, "Sb 5p": {"electrons_per_atom": 2.4, "centre_eV": null, "lower_mark_eV": null, "upper_mark_eV": -1.4}, "S 3p": {"electrons_per_atom": 4.8, "centre_eV": -2.2, "lower_mark_eV": -5.2, "upper_mark_eV": -0.6}}, "shares_within_0.3_eV_of_the_valence_band_top_percent": {"S 3p": 73, "Sb 5s": 15, "Sb 5p": 7, "Ba 5d": 3, "the rest": 2}, "shares_within_0.3_eV_of_the_conduction_band_bottom_percent": {"Sb 5p": 54, "S 3p": 18, "Ba 5d": 10, "Sb 5s": 2, "the rest": 16}, "shares_of_the_highest_filled_state_percent": {"S 3p": 74, "Sb 5s": 16, "Sb 5p": 6, "Ba 5d": 2, "the rest": 2}, "shares_of_the_lowest_empty_state_percent": {"Sb 5p": 53, "S 3p": 16, "Ba 5d": 10, "Sb 5s": 3, "the rest": 18}}, "ground_state": {"method": "r²SCAN+rVV10", "program": "our DFT code", "energy_above_hull_meV_per_atom": 88, "magnetic_order": "none"}, "notes_on_the_results": {"notes": ["Part of Sb 5p lies far down, among the s bands, which pull its lower mark down to −12.1 eV, and can pull its centre too, which comes out at −4.23 eV, so neither is given as a value.", "The highest energy at which Ba 5p holds most of the states is −12.07 eV, with no empty range between that and the next filled states.", "The remaining notes are on the crystal's structure and ground state.", "The crystal lies 88 meV per atom above another structure of this formula, a measured one (COD 1536099) in space group P2_1/c."]}, "run_times": {"this_property": ["Our DFT code, r²SCAN+rVV10 single point with density of states, 2 runs (14 atoms, 4×4×4 k-mesh, 648-point k-mesh for the density of states): 78 to 94 s each on 16 vCPUs (AMD EPYC).", "Of these, the runs added for the analysis of the shells (methods run: r²SCAN+rVV10) used 21 vCPU-minutes.", "Of these, the runs added for the analysis of the band edges (methods run: r²SCAN+rVV10) used 25 vCPU-minutes.", "A calculation may also rest on runs that weren't added for it."]}}